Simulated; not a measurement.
{"formula": "CaMg2Br6", "space_group": "C2/m", "property": "orbital make-up of the electronic states", "method": {"name": "r²SCAN+rVV10, with Löwdin's projections of the states", "program": "our DFT code", "known_error": "In our tests on 61 crystals, our DFT code and VASP agreed within 0.05 eV on a centre and 1 point on a share nine times in ten, but another choice of orbitals often changes a share by 10 to 60% of itself, and typically moves a centre by 0.1 eV, or by 0.3 for an early metal's d and 0.7 for a metal's p."}, "notes": ["Our DFT code projects the states on free atoms' orbitals, made orthogonal by Löwdin's method, and our own script averages over energy, so counts and shares are approximate.", "A shell's centre is the mean energy of the middle 80% of its filled states, over all its element's atoms, and its marks are the means around their 10% and 90% points. Its count includes its share of the bonds, so a formally empty shell has one too.", "Energies are from the valence-band top, and states are counted down to −17 eV. A shell may have gaps between its marks, so its centre is a mean and needn't be a level. Weight in a distant band can pull a mark far out, and the centre too.", "The shares of the highest filled and the lowest empty state are means over any states that are degenerate with them. Those within 0.3 eV can differ, since a flatter band nearby can outweigh that state.", "The rest of the states lies in shells that aren't named, such as most elements' outer s, or in no orbital, as between the atoms. At the lowest empty state it is so large that the named shells are a poor description. Most metals' empty p shells aren't projected on, so their neighbours' counts and shares take in part of that weight.", "The empty d shell of Ca is projected on for the shares, and not for the counts.", "The d shell of Ca is wide enough to take in part of the neighbours' states, so its weight in the filled states can be too high.", "These states are calculated without spin–orbit coupling, which would split Br 4p.", "The remaining notes are on the crystal's structure and ground state.", "The gap of a halide in r²SCAN+rVV10 is typically 25 to 35% too narrow, by our tests."], "structure": {"cell": {"a": 16.868, "b": 3.946, "c": 7.871, "beta": 101.52}, "sites": [["Ca", "2a", 0, 0, 0], ["Mg", "4i", 0.3303, 0, 0.6606], ["Br", "4i", 0.1735, 0, 0.1069], ["Br", "4i", 0.1694, 0, 0.5738], ["Br", "4i", 0.4924, 0, 0.7359]], "relaxed_in": "r²SCAN+rVV10", "starting_structure": "a calculated one from the Alexandria database"}, "values": {"filled_shells": {"Br 4p": {"electrons_per_atom": 5.7, "centre_eV": -1.43, "lower_mark_eV": -2.9, "upper_mark_eV": -0.5}}, "shares_within_0.3_eV_of_the_valence_band_top_percent": {"Br 4p": 99, "Ca 3d": 1, "the rest": 1}, "shares_within_0.3_eV_of_the_conduction_band_bottom_percent": {"Ca 3d": 62, "Br 4p": 8, "the rest": 30}, "shares_of_the_highest_filled_state_percent": {"Br 4p": 99, "the rest": 1}, "shares_of_the_lowest_empty_state_percent": {"Ca 3d": 29, "Br 4p": 7, "the rest": 64}}, "ground_state": {"method": "r²SCAN+rVV10", "program": "our DFT code", "energy_above_hull_meV_per_atom": 15, "magnetic_order": "none"}, "run_times": {"this_property": ["Our DFT code, r²SCAN+rVV10 single point with density of states, 2 runs (9 atoms, 196 k-points, 1,800-point k-mesh for the density of states): 18 to 36 s each on 16 vCPUs.", "Of these, the runs added for the analysis of the shells (methods run: r²SCAN+rVV10) used 4.8 vCPU-minutes.", "Of these, the runs added for the analysis of the band edges (methods run: r²SCAN+rVV10) used 9.6 vCPU-minutes.", "A calculation may also rest on runs that weren't added for it."]}}